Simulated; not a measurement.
{"formula": "CsKPbCl6", "space_group": "P312", "property": "relaxed structure and formation energy", "method": {"name": "r²SCAN+rVV10", "program": "dft"}, "notes": ["A learned potential took the relaxation's first steps, and DFT finished it. No distortion of lower symmetry was looked for, except any that an order of spins or orbitals brings, so the crystal may be unstable against one.", "The values with spin–orbit coupling rest on a further run, with no atom moved. All the others leave it out. In our tests on four compounds of Pb, formation energies lay 0.12 eV per atom below measured enthalpies on average without the coupling, and 0.03 below with it.", "The hull is built from a list of measured and predicted phases of these elements, in the same method. Most of those were relaxed by a learned potential and then loosely by DFT, which in a few left the potential's cell as it was.", "Without spin–orbit coupling, which lowers free atoms of Tl, Pb, Bi and Po, the cohesive energy is too high.", "The formation energy is relative to bcc Cs, bcc K, fcc Pb and Cl₂ molecules.", "Our list of phases has no other structure of this formula, so none was compared.", "The gap of a halide in r²SCAN+rVV10 is typically 25 to 35% too narrow, by our tests."], "structure": {"cell": {"a": 7.59, "c": 6.743}, "sites": [["Cs", "1a", 0, 0, 0], ["K", "1d", "1/3", "2/3", 0.5], ["Pb", "1f", "2/3", "1/3", 0.5], ["Cl", "6l", 0.4, 0.0542, 0.7192]], "relaxed_in": "r²SCAN+rVV10", "before_relaxation": {"source": "a calculated one from the Alexandria database", "space_group": "P312", "cell": {"a": 7.702, "c": 7.165}, "sites": [["Cs", "1a", 0, 0, 0], ["K", "1d", "1/3", "2/3", 0.5], ["Pb", "1f", "2/3", "1/3", 0.5], ["Cl", "6l", 0.3979, 0.0559, 0.7084]]}}, "values": {"formation_energy_eV_per_atom": -1.549, "energy_above_hull_meV_per_atom": 95, "cohesive_energy_eV_per_atom": 2.96, "band_gap_eV": 2.16, "gap_is_direct": false, "least_direct_gap_eV": 2.21, "density_g_per_cm3": 2.92, "volume_Å3_per_atom": 37.38, "magnetic_order": "none", "formation_energy_with_spin_orbit_eV_per_atom": -1.524, "band_gap_with_spin_orbit_eV": 2.18, "least_direct_gap_with_spin_orbit_eV": 2.22, "dimensions_of_bonding": 3, "is_polar": false, "nearest_neighbours_Å": {"Pb–Cl": 2.55, "K–Cl": 3.1, "Cs–Cl": 3.42}, "neighbours": {"Cs": "6 Cl at 3.42 Å [CsCl₆ octahedron, angles 80 to 97°]", "K": "6 Cl at 3.10 Å", "Pb": "6 Cl at 2.55 Å [PbCl₆ octahedron]", "Cl": "1 Pb at 2.55 Å, 1 K at 3.10 Å and 1 Cs at 3.42 Å"}, "lowest_mixture_of_other_formulas": [{"formula": "Cs2PbCl6", "space_group": "Fm-3m", "share_of_atoms": 0.5, "formation_energy_eV_per_atom": -1.689, "structure_is_from": "the Materials Project"}, {"formula": "K2PbCl6", "space_group": "P2_1/c", "share_of_atoms": 0.5, "formation_energy_eV_per_atom": -1.598, "structure_is_from": "the Materials Project"}], "energy_above_that_mixture_meV_per_atom": 95}, "notes_on_the_results": {"notes": ["No moments survive from a start with parallel spins.", "The band gap is indirect, from M to Γ. The least direct gap lies at Γ."], "on_the_method": {"known_error": "On compounds with a large volume per atom in our tests, it missed measured formation enthalpies by 0.06 eV per atom and volumes by 1.7% on average. Its competing phases and elements may have used any of our builds. Put on one zero, their energies agreed within 0.13 meV per atom in nine of ten, but about one magnetic run in fifty ended in another state."}}, "run_times": {"relaxation_and_ground_state": ["The learned potential PET-MAD, first guess at the structure, which DFT may not use (9 atoms): 11 s on 4 vCPUs (Intel Xeon).", "r²SCAN+rVV10 single point, 2 runs (9 atoms): 12 s (3×3×3 k-mesh) and 18 s (36 k-points, spin-polarised) on 4 vCPUs (Intel Xeon).", "r²SCAN+rVV10 relaxation (9 atoms, 36 k-points, 7 steps): 38 s on 4 vCPUs (Intel Xeon).", "r²SCAN+rVV10 relaxation (9 atoms, 150 k-points, 2 steps): 13 s on 16 vCPUs (Intel Xeon).", "r²SCAN+rVV10 single point with band energies, 2 runs (9 atoms, 36 k-points): 12 s (bands at 22 k-points) and 21 s (bands at 39 k-points) on 4 vCPUs (Intel Xeon).", "r²SCAN+rVV10+SOC single point with band energies (9 atoms, 3×3×3 k-mesh, bands at 10 k-points): 29 s on 16 vCPUs (Intel Xeon).", "Together these used 19 vCPU-minutes."]}}